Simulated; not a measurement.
{"formula": "C28H28Br2Cd2N4O10", "space_group": "P-1", "property": "spin–orbit splittings at the band edges", "method": {"name": "r²SCAN with spin–orbit coupling", "program": "dft", "known_error": "In our tests on 11 semiconductors with no atom heavier than tellurium, r²SCAN's split-off energies were typically 5% under the measured ones (in Carrier and Wei, arXiv:cond-mat/0403409), while its gaps are usually too narrow, and its spin splittings have had only one test against measurement (Sakano et al., arXiv:1205.3005)."}, "notes": ["The bands, and so the gap, were made self-consistent with spin–orbit coupling, with no atom moved.", "The crystal has an inversion, which with time reversal keeps every level twofold, so no band's spins are split.", "Coordinates of k are in the reciprocal axes of the conventional cell.", "The remaining notes are on the crystal's structure and ground state.", "The gap in r²SCAN+rVV10 is typically 20 to 30% too narrow, by our tests."], "structure": {"cell": {"a": 8.27, "b": 10.043, "c": 11.016, "alpha": 72.86, "beta": 75.38, "gamma": 65.91}, "sites": [["N", "2i", 0.028, 0.4171, 0.2486], ["N", "2i", 0.1865, 0.461, 0.059], ["H", "2i", 0.0573, 0.2912, 0.759], ["H", "2i", 0.0428, 0.2008, 0.2438], ["H", "2i", 0.0797, 0.7414, 0.092], ["H", "2i", 0.1742, 0.6534, 0.2354], ["H", "2i", 0.1617, 0.0698, 0.5445], ["H", "2i", 0.244, 0.2559, 0.0043], ["H", "2i", 0.2183, 0.6522, 0.9349], ["H", "2i", 0.2575, 0.5059, 0.8618], ["H", "2i", 0.5018, 0.3934, 0.641], ["H", "2i", 0.4483, 0.5566, 0.6387], ["H", "2i", 0.4588, 0.4763, 0.147], ["H", "2i", 0.4632, 0.6441, 0.0413], ["H", "2i", 0.4648, 0.756, 0.7321], ["H", "2i", 0.4938, 0.8381, 0.2482], ["Cd", "2i", 0.1474, 0.5723, 0.5562], ["C", "2i", 0.0718, 0.6626, 0.1837], ["C", "2i", 0.0807, 0.2959, 0.1941], ["C", "2i", 0.0941, 0.5157, 0.165], ["C", "2i", 0.1792, 0.3218, 0.0765], ["C", "2i", 0.2675, 0.3088, 0.4639], ["C", "2i", 0.2472, 0.8192, 0.462], ["C", "2i", 0.2655, 0.0614, 0.4615], ["C", "2i", 0.2797, 0.5315, 0.944], ["C", "2i", 0.3239, 0.9396, 0.4048], ["C", "2i", 0.3392, 0.172, 0.4108], ["C", "2i", 0.4534, 0.93, 0.295], ["C", "2i", 0.4753, 0.1595, 0.3051], ["C", "2i", 0.4723, 0.96, 0.7522], ["C", "2i", 0.4791, 0.4776, 0.9473], ["O", "2i", 0.1174, 0.3385, 0.5374], ["O", "2i", 0.1558, 0.8147, 0.5713], ["O", "2i", 0.2809, 0.7226, 0.3963], ["O", "2i", 0.3547, 0.3942, 0.4334], ["O", "2i", 0.396, 0.4795, 0.6626], ["Br", "2i", 0.2987, 0.9695, 0.9041]], "relaxed_in": "r²SCAN+rVV10", "starting_structure": "a measured one from the Crystallography Open Database"}, "values": {"r²SCAN_gap_without_the_coupling_eV": 3.09, "r²SCAN_gap_with_the_coupling_eV": 3.09, "valence_top_at": "near k = (0.5, 0.25, 0.5)", "conduction_bottom_at": "zone-boundary point k = (0.5, 0.5, 0)", "valence_spin_splitting_meV": 0, "valence_spin_splitting_coefficient_α_eV_Å": 0, "conduction_spin_splitting_meV": 0, "conduction_spin_splitting_coefficient_α_eV_Å": 0}, "ground_state": {"method": "r²SCAN+rVV10", "program": "dft", "energy_above_hull_meV_per_atom": 191, "magnetic_order": "none"}, "notes_on_the_results": {"notes": ["Without the coupling, neither edge is a threefold level that lies clear of the other bands, so no split-off energy is given.", "The remaining notes are on the crystal's structure and ground state.", "Its volume ends 6% smaller than in the measured structure from which it began. The calculation leaves out thermal and zero-point expansion."]}, "run_times": {"this_property": ["r²SCAN single point, 2 runs (74 atoms): 11 s (12 k-points) and 28 s (60 k-points) on 16 vCPUs (AMD EPYC).", "r²SCAN single point with band energies, 2 runs (74 atoms, 12 k-points): 24 s (bands at 39 k-points) and 35 s (bands at 68 k-points) on 16 vCPUs (AMD EPYC).", "r²SCAN+SOC single point with band energies (74 atoms, 12 k-points, with a search for the band edges over many further k-points): 49 s on 16 vCPUs (AMD EPYC).", "Together these used 39 vCPU-minutes."]}}